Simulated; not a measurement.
{"film": "amorphous Ga–Zn oxide (Ga:Zn = 1:2)", "defect": "an added H₂ molecule", "series": "H₂ molecules in amorphous Ga–Zn oxide (Ga:Zn = 1:2), from site to site", "method": "Plane-wave PAW DFT in our DFT code, at the one k-point (¼, ¼, ¼) and at the film's own fixed lattice. r²SCAN found the structures, with the middle of a smooth cutoff at 330 eV in the searches and then at 540 eV. HSE06, DD-PBE0 and HISS are single points at those structures, at 510 eV. DD-PBE0 has 1/ε∞ = 0.302 of exact exchange, by the film's calculated ε∞, and HISS is a double range-separated hybrid. An even number of electrons was relaxed without spin, and then tested for a lower magnetic state in r²SCAN, but in the hybrids only at saddles with a narrow gap. \"HSE06, relaxed\" is no single point, but has each structure converged again in HSE06. At each charge DFT relaxed starting structures about the site, and for a full shell that stayed there a learned potential proposed more. The lowest form at the site was taken, which needn't be the lowest in the cell. Where hops were searched, it then settled, step by step, into any lower minimum that it reaches with its electrons kept, either over less than 0.2 eV or, if that minimum is no hop away, by a way no higher than its lowest hop. Values are for the settled form unless they say otherwise. Only intact H₂ was searched, and a split pair may lie lower. Its turning is treated as a harmonic vibration, which is crude in a wide void. A formation energy has the Fermi level at the conduction edge, counts O from ½O₂ and H from ½H₂ at rest, and has Kumagai and Oba's correction for a charge's images. A level (q/q′) is the Fermi level at which those charges tie. Levels are counted from the same method's conduction edge in the perfect cell, with its atoms at rest, so a negative one is in the gap and a positive one in the band. That edge is at Γ, from a 2×2×2 mesh. Electrons that spread over more than a quarter of the atoms are the band's, and give no value. Atoms' shares and charges, lengths and harmonic wavenumbers are r²SCAN's. A free energy adds the ideal gas and three modes for each atom that comes or goes, and no other change in the film's vibrations or edges. To see whether the glass itself had relaxed, each full shell's form was undone, with any missing O put back in the best of up to 25 holes. A form one hop away wasn't, and may include such a gain. It's the end of one of the lowest few hops, and others may end lower. In, Ga and Zn count as bonded to O within 2.65, 2.35 and 2.5 Å, and to H within 2.45, 2.2 and 2.25. A bond to O is broken or made if it passes that by 0.15 Å on both sides. Coordinates are in Å from the O, the vacant site, the H or the middle of two H.", "film's_making": "The film is modelled by 7 cubic, periodic and stoichiometric cells of 156 atoms, with no surface and no hydrogen of their own. A learned potential cooled each from a melt, at 30 K/ps from 1,900 to 700 K, at no pressure. Most compositions were cooled more slowly, but those like this one then tend to crystallise. 1 more of this film's cells was dropped for beginning to crystallise. r²SCAN relaxed the cells to zero pressure, though a cube keeps a shear stress of about 1 GPa, and aged them: it put a vacancy (neutral, and +2) or a proton at each O, or a hydride beside each metal atom, relaxed, undid that and relaxed again, and kept any form that was over 0.04 eV lower with no O–O or metal–metal bond. A wider search can still find lower ones. A sputtered or ALD film isn't made so, and its structure may differ.", "known_errors": "At 34 sites r²SCAN's search was repeated with twice the effort and another seed. Of their 60 forms, 49 kept their energy within 0.05 eV. Seven came out lower, by up to 0.4 eV (about 30% of r²SCAN's gap), and four higher, by up to 0.75. Forms in five compositions were relaxed again in cells eight times as large, in r²SCAN at the lower cutoff and with no new search. Some bare vacancies then gave their electrons to the band, and fell by 0.4 to 1.5 eV (30% of r²SCAN's gap or more), so the small cell can hold forms that a film wouldn't. They were all three neutral ones whose filled level lay within 0.3 eV of the conduction edge, three of 13 from there to 0.7, and seven of nine at +1 within 0.6, but none of 13 deeper forms. With electrons kept at the defect, 39 levels moved by 0.05 eV (root mean square; 4% of that gap), and 81 formation energies by 0.06, but 20 others, in which more than five atoms move over 0.5 Å, by 0.18 (15%). At the same structures, 16 r²SCAN levels differed in VASP by 0.04 eV, and 40 formation energies by 0.07 (root mean squares; 3 and 5% of the gap). From each method's conduction edge, 29 levels lay on average 0.57 eV higher in r²SCAN than in the RPA with G₀W₀'s edge, and 0.40 higher in HSE06 (19 and 14% of G₀W₀'s gap). DD-PBE0's and HISS's differed from the RPA's by 2 and 5% of it (root mean squares), though their gaps are 17% wider.", "lab_check": "We found no measured energy of H₂ in such a film, so that is unchecked. In crystalline ZnO, r²SCAN's harmonic H–H stretch was 1.4% under the one that measured lines imply.", "cell": {"atoms": "Ga24 Zn48 O84", "side_Å": 12.56, "film's_density_g/cm³": 5.14}, "site": "cell 1, site 110, an O that was chosen beside its cell's widest void", "cell's_gap_eV": {"r²SCAN": 1.54, "HSE06": 2.8, "DD-PBE0": 4.03, "HISS": 3.71, "HSE06, relaxed": 2.83}, "charges": [{"charge": "0", "starting_structures": "33, of which 3 went to another place or bonding", "hydrogen_is": "H₂", "hydrogen": [{"nearest_O_Å": 2.63, "other_H_Å": 0.754, "Bader_charge_e": -0.09}, {"nearest_O_Å": 2.181, "other_H_Å": 0.754, "Bader_charge_e": 0.08}], "from_the_chosen_site_Å": 2.5, "film's_change": {"furthest_move": "O by 0.04 Å"}, "atoms_within_3.5_Å_xyz": "H -0.22 -0.26 -0.15; H 0.22 0.26 0.15; O 1.49 1.77 1.09; Zn 0.21 -2.79 0.47; O -1.12 -2.58 -1.02; Zn -2.69 -1.48 -0.88; O -0.91 -2.35 2.05; O 1.63 -2.80 -0.83; O -2.48 2.27 0.03; O 0.76 -0.72 -3.21; O -2.62 -0.01 -2.15; O -3.32 -0.49 0.81; Zn 3.08 0.91 1.27; Zn 0.80 1.77 2.85; Zn 0.46 -2.45 -2.44", "H's_wavenumbers_cm⁻¹": [4194, 517, 471, 366, 178, 124], "formation_energy_eV": {"r²SCAN": -0.1, "HSE06": 0.0, "DD-PBE0": -0.01, "HISS": -0.04, "HSE06, relaxed": -0.01}, "a_lower_form_one_hop_away": {"hop": "from H₂ to one H on metal and a hydroxyl", "barrier_in_r²SCAN_eV": 0.26, "formation_energy_eV": {"r²SCAN": -0.37, "HSE06": -0.35, "DD-PBE0": -0.38, "HISS": -0.45, "HSE06, relaxed": -0.35}}, "to_add_for_a_free_energy_eV": {"for its H, against 0.05 bar of H₂": {"100 °C": 0.53, "250 °C": 0.71, "400 °C": 0.9}}}], "note_on_the_runs": "A run of rough relaxations has up to four, with the time of all and the steps of the longest.", "run_times": ["rough r²SCAN relaxations of a search, in our DFT code, 10 runs (156 to 158 atoms): 52 to 1,480 s each on 4 vCPUs (AMD EPYC, Intel Xeon).", "relaxations with a learned potential, and not DFT (158 atoms): 5 s on one shared H100.", "r²SCAN relaxation and single point, in our DFT code (158 atoms): 13 s on one H100.", "single points in HSE06, DD-PBE0, HISS, with the search for lower states, in our DFT code (158 atoms): 50 s on one H100.", "HSE06 relaxation and single point, in our DFT code (158 atoms): 22 s on one H100.", "r²SCAN force constants by finite differences, in our DFT code (158 atoms): 444 s on 8 vCPUs (AMD EPYC 9755).", "the molecule H₂ in each method, in our DFT code (2 atoms): 42 s on one H200.", "rough r²SCAN relaxations of a search, in our DFT code (156 atoms): 7 s on one H200.", "r²SCAN relaxation and single point, in our DFT code (156 atoms): 11 s on one H200.", "single points in HSE06, DD-PBE0, HISS, with the search for lower states, in our DFT code (156 atoms): 33 s on one H200.", "HSE06 relaxation and single point, in our DFT code (156 atoms): 18 s on one H200.", "single points in r²SCAN, HSE06, DD-PBE0, HISS, with the search for lower states, in our DFT code (156 atoms): 92 s on one H200.", "single points in HSE06, with the search for lower states, in our DFT code (156 atoms): 30 s on one H200."]}